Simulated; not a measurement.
{"formula": "AuIn2S3Cl", "space_group": "R-3m", "property": "band gap", "method": {"name": "HSE06, without phonons or spin–orbit coupling, but for the values that name the coupling", "program": "dft", "known_error": "In our tests on 150 semiconductors to which it gave 1 to 4 eV, HSE06 missed the measured gap by 0.3 eV on average, and was up to about 1 eV too narrow in ionic ones."}, "notes": ["The change that spin–orbit coupling makes to the gap is from HSE06 made self-consistent with it.", "In our tests on 16 gaps under 4 eV, HSE06 with the coupling was 0.2 eV narrower than measured on average, and it can be 1 eV narrower in an ionic crystal."], "values": {"band_gap_eV": 1.04, "gap_type": "direct", "valence_top_at": "Γ", "conduction_bottom_at": "Γ", "least_direct_gap_eV": 1.04, "band_gap_with_spin_orbit_eV": 0.97, "least_direct_gap_with_spin_orbit_eV": 0.97}, "structure": {"cell": {"a": 7.727, "c": 18.893}, "sites": [["Au", "6c", 0, 0, 0.4199], ["In", "3a", 0, 0, 0], ["In", "9d", 0.5, 0, 0.5], ["S", "18h", 0.1523, 0.8477, 0.09], ["Cl", "6c", 0, 0, 0.2508]], "relaxed_in": "r²SCAN", "starting_structure": "a calculated one, made by putting other elements into a structure from the Materials Project or the Crystallography Open Database and relaxing it with the learned potential PET-OMat"}, "ground_state": {"method": "r²SCAN", "program": "dft", "energy_above_hull_meV_per_atom": 48, "band_gap_eV": 0.54, "band_gap_with_spin_orbit_eV": 0.49, "magnetic_order": "none"}, "run_times": {"this_property": ["HSE06 single point with band energies, 3 runs (14 atoms, bands at 1 k-point): from 16 s (16 k-points) to 41 s (4×4×4 k-mesh) on 16 vCPUs (Intel Xeon), summing to 89 s.", "HSE06+SOC single point with band energies (14 atoms, 16 k-points, bands at 1 k-point): 46 s on 32 vCPUs (Intel Xeon).", "Together these used 48 vCPU-minutes."]}}